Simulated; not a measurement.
{"formula": "FeSb2O4", "space_group": "P4_2/m", "property": "relaxed structure and formation energy", "method": {"name": "r²SCAN+U (U = 2.5 eV on Fe)", "program": "dft", "known_error": "On oxides and halides with a U in our tests, it missed measured formation enthalpies by 0.03 eV per atom and volumes by 1% on average. Its competing phases and elements may have used any of our builds. Put on one zero, their energies agreed within 0.13 meV per atom in nine of ten, but about one magnetic run in fifty ended in another state."}, "notes": ["DFT took every step of the relaxation. No distortion of lower symmetry was looked for, except any that an order of spins or orbitals brings, so the crystal may be unstable against one.", "The values with spin–orbit coupling rest on a further run, with no atom moved and the spins started along c. All the others leave it out.", "The hull is built from a list of measured and predicted phases of these elements, in the same method. Most of those were relaxed by a learned potential and then loosely by DFT, which in a few left the potential's cell as it was.", "The energies of the metals with a U, and of O₂, F₂ and Cl₂, each have a shift that is fitted to measured formation enthalpies.", "A label such as Sb1 counts that element's sites, in the structure's order.", "The formation energy is relative to Fe's fitted energy, rhombohedral Sb and O₂'s fitted energy.", "Its gap is called direct or indirect in the zone of the magnetic cell, which is twice as large as the crystal's primitive cell and folds its bands.", "In our tests on oxides, the gap in r²SCAN with a U missed measured ones by 0.5 eV on average, and was about as often too wide as too narrow.", "r²SCAN+U can choose the wrong magnetic order, or give one to a crystal that really has none."], "caution": "Some of these results are doubtful; see the notes after them.", "values": {"formation_energy_eV_per_atom": -1.378, "energy_above_hull_meV_per_atom": 136, "band_gap_eV": 1.06, "gap_is_direct": false, "least_direct_gap_eV": 1.08, "density_g_per_cm3": 5.12, "volume_Å3_per_atom": 16.83, "magnetic_order": "antiferromagnetic", "kind_of_order_is_decided_in_this_method": true, "net_moment_μB_per_formula_unit": 0.0, "formation_energy_with_spin_orbit_eV_per_atom": -1.369, "band_gap_with_spin_orbit_eV": 1.05, "dimensions_of_bonding": 3, "is_polar": false, "nearest_neighbours_Å": {"Sb–O": 1.92, "Fe–O": 2.05}, "neighbours": {"Fe": "6 O (2 at 2.05, 2 at 2.17 and 2 at 2.30 Å) [FeO₆ octahedron, uneven bonds, angles 78 to 107°]", "Sb1": "5 O (1 at 1.92, 2 at 2.13 and 2 at 2.68 Å) [SbO₃ trigonal pyramid]", "Sb2": "4 O (1 at 1.92, 2 at 2.02 and 1 at 2.78 Å) [SbO₃ trigonal pyramid]", "O1": "1 Sb at 1.92 Å and 2 Fe at 2.05 Å", "O2": "2 Sb at 1.92 and 2.78 Å and 2 Fe at 2.17 Å", "O3": "3 Sb (1 at 2.02, 1 at 2.13 and 1 at 2.68 Å) and 1 Fe at 2.30 Å"}, "shortest_distances_of_other_pairs_Å": {"Fe–Fe": 3.12, "Fe–Sb": 3.16, "Sb–Sb": 3.23}, "lowest_mixture_of_other_formulas": [{"formula": "Sb2O3", "space_group": "Fd-3m", "share_of_atoms": 0.635, "formation_energy_eV_per_atom": -1.495, "structure_is_from": "the Materials Project"}, {"formula": "Fe3O4", "space_group": "Imma", "share_of_atoms": 0.333, "formation_energy_eV_per_atom": -1.65, "structure_is_from": "the Materials Project"}, {"formula": "Sb", "share_of_atoms": 0.032}], "energy_above_that_mixture_meV_per_atom": 120, "lower_form_from_a_second_start": {"space_group": "P4_2/mbc", "cell": {"a": 8.693, "c": 5.916}, "sites": [["Fe", "4d", 0, 0.5, 0.25], ["Sb", "8h", 0.1661, 0.1768, 0], ["O", "8g", 0.1793, 0.6793, 0.25], ["O", "8h", 0.1398, 0.3987, 0]]}}, "measured": ["Measured on FeSb2O4 (schafarzikite, P42/mbc): density 5.53 g/cm³ (single crystal).", "Measured on FeSb2O4 (P42/mbc): volume 15.60 Å³/atom (diffraction).", "Measured on FeSb2O4 (P42/mbc): volume 15.58 Å³/atom (diffraction)."], "structure": {"cell": {"a": 8.526, "c": 6.482}, "sites": [["Fe", "4i", 0, 0.5, 0.2408], ["Sb", "4j", 0.1915, 0.0573, 0], ["Sb", "4j", 0.3171, 0.7003, 0], ["O", "4j", 0.1115, 0.6086, 0], ["O", "4j", 0.4046, 0.1304, 0], ["O", "8k", 0.1265, 0.2653, 0.2986]], "relaxed_in": "r²SCAN+U (U = 2.5 eV on Fe)", "before_relaxation": {"source": "a calculated one from the Alexandria database", "space_group": "P4_2/m", "cell": {"a": 8.602, "c": 6.53}, "sites": [["Fe", "4i", 0, 0.5, 0.2428], ["Sb", "4j", 0.1866, 0.0667, 0], ["Sb", "4j", 0.3165, 0.7053, 0], ["O", "4j", 0.1172, 0.5999, 0], ["O", "4j", 0.4042, 0.1313, 0], ["O", "8k", 0.1243, 0.2583, 0.295]]}}, "notes_on_the_results": {"notes": ["Through its 6 O, Fe shares edges with 2 Fe and 4 Sb, and corners with 4 Sb. Through its 5 O, Sb1 shares edges with 2 Fe and 1 Sb, and corners with 2 Fe and 7 Sb (Sb–O–Sb 113 to 168°). Through its 4 O, Sb2 shares edges with 2 Fe and 1 Sb, and corners with 2 Fe and 3 Sb (Sb–O–Sb 117 to 168°).", "Started from a learned potential's guess instead, DFT relaxes the crystal into another form, with space group P4_2/mbc and 15.97 Å³ per atom, which is 136 meV per atom lower. That form is antiferromagnetic, with moments of up to 3.47 μB within atomic spheres.", "Neighbours in that form: Fe has 6 O (4 at 2.11 and 2 at 2.20 Å) [FeO₆ octahedron, angles 84 to 96°]. Sb has 3 O (1 at 1.94 and 2 at 2.00 Å) [SbO₃ trigonal pyramid]. O1 has 2 Sb at 2.00 Å (124° apart) and 1 Fe at 2.20 Å. O2 has 1 Sb at 1.94 Å and 2 Fe at 2.11 Å. The shortest Fe–Fe distance is 2.96 Å, Fe–Sb 3.49 Å and Sb–Sb 3.53 Å.", "The other values and the later notes are of the crystal, and not of that form.", "The crystal lies 136 meV per atom above another structure of this formula, one from the Materials Project in space group P4_2/mbc. That structure has a formation energy of −1.514 eV per atom and 16.0 Å³ per atom, and is listed with 28 atoms in its primitive cell. On its own mesh of k-points, that structure's gap is 1.6 eV in r²SCAN+U (a full calculation may find another magnetic order, and a gap that differs by about 1 eV).", "Occupations of the d shells' natural orbitals, out of 1 for each spin, with U = 2.5 eV on Fe: Fe, majority 1.00 × 3, 0.99 × 2 and minority 0.98, 0.13, 0.08, 0.04, 0.03.", "The electrons with a U may settle in several states, and this is the lowest that a search found in this cell."]}, "run_times": {"relaxation_and_ground_state": ["The learned potential PET-OMat, first guess at the structure, which DFT may not use (28 atoms): 12 s on 4 vCPUs (Intel Xeon).", "r²SCAN+U single point, 16 runs (28 atoms): from 21 s (24 k-points, light settings) to 90 s (24 k-points, spin-polarised) on 4 vCPUs (Intel Xeon), summing to 14 min.", "r²SCAN+U single point, 25 runs (spin-polarised): from 8 s (56 atoms, 18 k-points, light settings) to 93 s (56 atoms, 32 k-points, light settings) on 16 vCPUs, summing to 16 min.", "r²SCAN+U search for the lowest filling of the orbitals, 3 runs (28 atoms, 8 k-points, spin-polarised, light settings): 54 s to 58 min each on 4 vCPUs (Intel Xeon), summing to 69 min.", "r²SCAN+U search for the lowest filling of the orbitals (56 atoms, 4 k-points, spin-polarised, light settings): 50 s on 16 vCPUs (Intel Xeon).", "r²SCAN+U relaxation, 5 runs (28 atoms, spin-polarised): from 14 s (90 k-points, 2 steps) to 40 s (24 k-points, 7 steps) on 16 vCPUs, summing to 2.7 min.", "r²SCAN+U single point (28 atoms, 24 k-points, spin-polarised): 2.0 min on 4 vCPUs (Intel Xeon).", "r²SCAN+U single point with band energies, 3 runs (56 atoms, spin-polarised): from 67 s (54 k-points, bands at 33 k-points) to 5.2 min (54 k-points, bands at 82 k-points) on 16 vCPUs, summing to 7.6 min.", "r²SCAN+U+SOC single point with band energies (56 atoms, 9 k-points, bands at 13 k-points): 97 s on 16 vCPUs (AMD EPYC).", "Together these used 13 vCPU-hours."]}}